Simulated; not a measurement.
{"formula": "SrMg2Au2Ge2", "space_group": "R-3m", "property": "electric field gradients and quadrupole couplings", "method": {"name": "r²SCAN", "program": "dft", "known_error": "These runs use's own PAW data, which differ from the ground state's."}, "notes": ["The gradients are for atoms at rest. Vzz is the tensor's principal value of largest size. A coupling is the size of eQVzz/h, for the isotope's tabulated quadrupole moment Q (Stone, IAEA, INDC(NDS)-0833, 2021).", "Spin–orbit coupling is left out, which can move the gradients at and beside Au. In our tests it moved some heavy elements' by next to nothing, and Bi's in Bi₂Se₃ by over half."], "caution": "Some of these results are doubtful; see the notes after them.", "structure": {"cell": {"a": 4.41, "c": 27.236}, "sites": [["Sr", "3a", 0, 0, 0], ["Mg", "6c", 0, 0, 0.1339], ["Au", "6c", 0, 0, 0.2375], ["Ge", "6c", 0, 0, 0.411]], "relaxed_in": "r²SCAN", "starting_structure": "a calculated one from the Alexandria database"}, "values": {"sites": {"Sr": {"Vzz_1e21_V_per_m2": 0.55, "asymmetry": 0.0, "isotope": "87Sr", "quadrupole_coupling_size_MHz": 4.08, "highest_NQR_line_MHz": 0.68}, "Mg": {"Vzz_1e21_V_per_m2": 0.58, "asymmetry": 0.0, "isotope": "25Mg", "quadrupole_coupling_size_MHz": 2.77, "highest_NQR_line_MHz": 0.831}, "Au": {"Vzz_1e21_V_per_m2": 21.3, "asymmetry": 0.0, "Vzz_axis": "along c (towards a neighbouring Mg)", "isotope": "197Au", "quadrupole_coupling_size_MHz": 282, "highest_NQR_line_MHz": 141}, "Ge": {"Vzz_1e21_V_per_m2": 2.56, "asymmetry": 0.0, "isotope": "73Ge", "quadrupole_coupling_size_MHz": 12.1, "highest_NQR_line_MHz": 2.02}}}, "ground_state": {"method": "r²SCAN", "program": "dft", "energy_above_hull_meV_per_atom": 34, "magnetic_order": "none"}, "notes_on_the_results": {"notes": ["By Löwdin's projections in the DFT code, Au's d orbitals hold 9.65 electrons, and dxy + dx²−y² − (dxz + dyz)/2 − dz² is −0.05, with z along the axis of Vzz. These counts move charge from anions to cations, so they compare only between sites with like neighbours, and to about 0.03 electron. A positive imbalance makes Vzz more positive, but uneven p orbitals, which aren't counted, often outweigh it.", "The gradient at Au is less sure than the known error says. Those of linear gold(I) were 11 to 38% too small, and those of square-planar gold(III) up to 1.9 mm/s off, most of all where the measured one is near zero.", "At Sr, Mg and Ge, a coarser mesh of k-points may change the gradient by up to a quarter, or by 0.04 × 10²¹ V/m² where it is small."]}, "run_times": {"this_property": ["r²SCAN single point with electric field gradients (7 atoms, 2,700 k-points): 74 s on 4 vCPUs (Intel Xeon).", "r²SCAN single point with electric field gradients on a coarser k-mesh as a check (7 atoms, 1,350 k-points): 33 s on 4 vCPUs (Intel Xeon).", "r²SCAN single point (7 atoms, 722 k-points): 24 s on 4 vCPUs (AMD EPYC).", "Together these used 8.7 vCPU-minutes."]}}